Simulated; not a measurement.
{"formula": "SrYCoO4", "space_group": "I4mm", "property": "electric field gradients and quadrupole couplings", "method": {"name": "r²SCAN+U (U = 2.3 eV on Co)", "program": "dft", "known_error": "In our tests on 74 crystals, none a known magnet or with a U, 83 quadrupole couplings lay typically 10% from the measured ones, but small ones can be far off, and in four salts with nearly degenerate d orbitals Fe's Mössbauer splittings were mostly 1.6 to 3 times too large."}, "notes": ["The gradients are for atoms at rest. Vzz is the tensor's principal value of largest size. A coupling is the size of eQVzz/h, for the isotope's tabulated quadrupole moment Q (Stone, IAEA, INDC(NDS)-0833, 2021). A site's number counts its element's sites in the structure's order.", "The remaining notes are on the crystal's structure and ground state.", "In a compound of low-spin Fe, Co or Ni without moments, the gap in r²SCAN+U can be too wide as well as too narrow."], "structure": {"cell": {"a": 3.73, "c": 11.929}, "sites": [["Sr", "2a", 0, 0, 0], ["Y", "2a", 0, 0, 0.28], ["Co", "2a", 0, 0, 0.6398], ["O", "2a", 0, 0, 0.4699], ["O", "2a", 0, 0, 0.8018], ["O", "4b", 0, 0.5, 0.1554]], "relaxed_in": "r²SCAN+U (U = 2.3 eV on Co)", "starting_structure": "a calculated one from the Materials Project"}, "values": {"sites": {"Sr": {"Vzz_1e21_V_per_m2": -3.45, "asymmetry": 0.0, "isotope": "87Sr", "quadrupole_coupling_size_MHz": 25.5, "highest_NQR_line_MHz": 4.24}, "Y": {"Vzz_1e21_V_per_m2": -7.36, "asymmetry": 0.0}, "Co": {"Vzz_1e21_V_per_m2": 1.34, "asymmetry": 0.0, "Vzz_axis": "along c (towards a neighbouring O)", "isotope": "59Co", "quadrupole_coupling_size_MHz": 13.6, "highest_NQR_line_MHz": 2.91}, "O1": {"Vzz_1e21_V_per_m2": 6.24, "asymmetry": 0.0, "isotope": "17O", "quadrupole_coupling_size_MHz": 3.86, "highest_NQR_line_MHz": 1.16}, "O2": {"Vzz_1e21_V_per_m2": 4.6, "asymmetry": 0.0, "isotope": "17O", "quadrupole_coupling_size_MHz": 2.85, "highest_NQR_line_MHz": 0.854}, "O3": {"Vzz_1e21_V_per_m2": 10.2, "asymmetry": 0.03, "isotope": "17O", "quadrupole_coupling_size_MHz": 6.3, "highest_NQR_line_MHz": 1.89}}}, "ground_state": {"method": "r²SCAN+U", "program": "dft", "energy_above_hull_meV_per_atom": 54, "magnetic_order": "none"}, "notes_on_the_results": {"notes": ["By Löwdin's projections, Co's d orbitals hold 7.27 electrons, and dxy + dx²−y² − (dxz + dyz)/2 − dz² is −0.03, with z along the axis of Vzz. These counts move charge from anions to cations, so they compare only between sites with like neighbours, and to about 0.03 electron. A positive imbalance makes Vzz more positive, but uneven p orbitals, which aren't counted, often outweigh it."]}, "run_times": {"this_property": ["r²SCAN+U single point with electric field gradients (7 atoms, 512 k-points): 17 s on 4 vCPUs (AMD EPYC).", "r²SCAN+U single point (7 atoms, 512 k-points): 17 s on 4 vCPUs (AMD EPYC).", "Together these used 2.3 vCPU-minutes."]}}